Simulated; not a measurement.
{"formula": "InAsS3", "space_group": "Cmc2_1", "property": "point defect", "of": {"defect": "As on In's site"}, "method": {"name": "DD-RSH-CAM supercell at one k-point, with the atoms held where r²SCAN+rVV10 left them after a search in PBEsol, and corrected for its size", "program": "VASP 6.6.1, with our DFT code for the band gap and the permittivities, and pydefect 0.10.1 for the correction"}, "notes": ["Charges from +2 to 0 were calculated, in a supercell of 50 atoms whose images lie 9.7 Å apart. There, at one mean-value k-point, away from Γ, VASP relaxed ten defect structures with PBEsol, and then, with r²SCAN+rVV10, the best at each charge that the defect held. A relaxation stops, often at its first step in the second functional, once it is predicted to gain under 4 meV more in the first or 8 meV in the second, and that gain is counted. One that runs out of steps may have up to 50 meV left. The size correction (after Kumagai and Oba) uses a static permittivity of 8 to 96 by axis.", "Only the nearest neighbours are listed, so longer bonds may be left out.", "The remaining notes are on the crystal's structure and ground state.", "The gap in r²SCAN+rVV10 is typically 20 to 30% too narrow, by our tests."], "caution": "Some of these results are doubtful; see the notes after them.", "structure": {"cell": {"a": 3.692, "b": 18.704, "c": 6.313}, "sites": [["In", "4a", 0, 0.164, 0], ["As", "4a", 0, 0.3546, 0.001], ["S", "4a", 0, 0.0803, 0.3419], ["S", "4a", 0, 0.2505, 0.6501], ["S", "4a", 0, 0.4137, 0.3225]], "relaxed_in": "r²SCAN+rVV10", "starting_structure": "a calculated one from the Alexandria database"}, "values": {"host_band_gap_eV": 1.55, "stable_charges": [0], "further_charges_may_be_stable": true, "transition_levels": []}, "ground_state": {"method": "r²SCAN+rVV10", "program": "our DFT code", "energy_above_hull_meV_per_atom": 40, "magnetic_order": "none"}, "notes_on_the_results": {"notes": ["VASP then ran DD-RSH-CAM on one of the defect's structures and on the perfect cell, with the atoms held. Those are the states that were stable in r²SCAN or might become so, and the hybrid hasn't tested any other charge. The valence-band top is the perfect cell's highest level, moved by r²SCAN's step from its k-point to the true top, and the gap of 1.5 eV is DD-RSH-CAM's by our DFT code. DD-RSH-CAM's share of exact exchange falls from 100% at short range to 11% at long range, which is the inverse of the crystal's electronic permittivity, and is half way between at 0.4 Å.", "The defect is neutral at every Fermi level, with no level found in the gap. No positive state was found to be stable in the gap. No negative state was found to be stable in the gap.", "Counting from the valence-band top, the study from r²SCAN+rVV10's energies, in HSE06's gap of 1.5 eV, has no level in the gap.", "At a charge of 0, it has 3 S at 2.25 to 2.38 Å, where In had 6 S at 2.60 to 2.74 Å (of which 3 S are now 3.12 to 3.17 Å away), and lies 0.5 Å off the site.", "No run was made at a negative charge, since the search stops where PBEsol shows no level of the defect's own for more electrons, so such a state isn't ruled out."], "on_the_method": {"known_error": "This sort of defect wasn't checked systematically, but donors' levels deeper than 0.1 eV were 0.4 eV from measured ones on average, and anion vacancies' 0.2 eV."}}, "run_times": {"this_property": ["Our DFT code, r²SCAN DFPT permittivity and Born charges with their ground state (10 atoms, 60 k-points, further k-points of its own for the field's response): 28 s on 16 vCPUs (AMD EPYC).", "Our DFT code, RPA@r²SCAN dielectric matrix at one q-point with its ground state (10 atoms, 6 k-points, 909 empty bands, 150 eV screening cutoff): 31 s on 16 vCPUs (AMD EPYC).", "Our DFT code, DD-RSH-CAM single point (10 atoms, 100 k-points): 1.7 min on 16 vCPUs (Intel Xeon).", "Our DFT code, DD-RSH-CAM's screened stand-in single point with band energies (10 atoms, 100 k-points, bands at 2 k-points): 2.3 min on 16 vCPUs (Intel Xeon).", "Our DFT code, r²SCAN single point, 2 runs (10 atoms): 10 s (40 k-points) and 15 s (200 k-points) on 4 vCPUs (AMD EPYC).", "Our DFT code, r²SCAN single point with band energies, 3 runs (10 atoms, 40 k-points): from 10 s (bands at 8 k-points) to 21 s (bands at 63 k-points) on 4 vCPUs (AMD EPYC), summing to 45 s.", "Our DFT code, HSE06 single point with band energies (10 atoms, 100 k-points, bands at 2 k-points): 2.2 min on 16 vCPUs (Intel Xeon).", "Our DFT code, r²SCAN single point with band energies (10 atoms, 135 k-points, bands at 4 k-points): 17 s on 4 vCPUs (Intel Xeon).", "Our DFT code, r²SCAN DFPT Γ-point phonons, permittivity and Born charges with their ground state (10 atoms, 60 k-points, 240-point k-mesh for the density and further k-points of its own for the field's response): 67 s on 16 vCPUs (Intel Xeon).", "pydefect, finite-size charge corrections, 5 runs: 2 to 4 s each on 4 vCPUs (Intel Xeon), summing to 14 s.", "Its runs, timed or not, include those on the perfect crystal, and the semilocal search for the defect's structures."]}}